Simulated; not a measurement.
{"formula": "Nb2.25V0.75B2", "space_group": "P4/mbm", "property": "random alloy", "of": {"alloy": "(Nb1-xVx)3B2", "x": 0.25}, "method": {"name": "r²SCAN on a special quasirandom cell of 60 atoms, at 0 K and without the entropy of mixing", "program": "The DFT code, and icet 4.0 for the arrangement", "known_error": "We have no test on such alloys, and in our tests on eight alloys of two metals, the mixing energy missed the measured or fitted one by 17 meV per atom on average, and by 48 in Cu–Au."}, "notes": ["Neither end member was found to have moments, and the cell was calculated without spin.", "V is spread evenly over 2 kinds of site, though real atoms may prefer one.", "The formation energy is relative to bcc Nb, bcc V and α-rhombohedral B."], "values": {"mixing_energy_meV_per_atom": 55.2, "interaction_parameter_eV_per_shared_site": 0.49, "formation_energy_eV_per_atom": -0.678, "density_g_per_cm3": 7.43, "volume_Å3_per_atom": 12.02, "volume_above_vegards_law_percent": 0.9}, "structure": {"cell": {"a": 6.095, "c": 3.236}, "sites": [[{"Nb": 0.75, "V": 0.25}, "2a", 0, 0, 0], [{"Nb": 0.75, "V": 0.25}, "4h", 0.1784, 0.6784, 0.5], ["B", "4g", 0.3937, 0.8937, 0]], "relaxed_in": "r²SCAN", "starting_structure": "one between the relaxed Nb3B2 and V3B2, both begun in the structure of Nb3B2, which is a calculated one from the Materials Project"}, "ground_state": {"method": "r²SCAN", "program": "dft", "energy_above_hull_meV_per_atom": 79}, "notes_on_the_results": {"notes": ["Among measured and predicted phases the hull is of Nb2VB2 (P4/mbm) and Nb3B2 (P4/mbm), and lies 24 meV per atom below the end members in this structure, from which the mixing energy is taken.", "The mixing energy takes the end members on the cell's own k-points, and would be 55.2 meV per atom with them on their usual meshes. In our tests on small cells of metals, the k-points left errors of up to 4 meV per atom in the mixing energy.", "The structure is the supercell's average, in Nb3B2's symmetry, and the atoms lie up to 0.09 Å from its sites. A learned potential took the relaxation's first steps, and DFT finished it."]}, "run_times": {"this_property": ["r²SCAN single point, 13 runs: from 3 s (10 atoms, 72 k-points, spin-polarised) to 67 s (20 atoms, 128 k-points, spin-polarised, light settings) on 4 vCPUs, summing to 3.3 min.", "r²SCAN relaxation (10 atoms, 300 k-points, 5 steps): 10 s on 4 vCPUs (Intel Xeon 6975P-C).", "r²SCAN single point with band energies (10 atoms, 350 k-points, bands at 183 k-points): 14 s on 4 vCPUs (Intel Xeon 6975P-C).", "The learned potential PET-OMat, first guess at the structure, which DFT may not use (10 atoms): 7 s on 4 vCPUs (AMD EPYC).", "r²SCAN single point, 10 runs: from 9 s (10 atoms, 288 k-points, light settings) to 19 s (10 atoms, 288 k-points, spin-polarised, light settings) on 4 vCPUs (Intel Xeon), summing to 2.1 min.", "r²SCAN single point, 3 runs: from 20 s (10 atoms, 840 k-points) to 4.1 min (60 atoms, 140 k-points) on 16 vCPUs (Intel Xeon), summing to 5.0 min.", "r²SCAN relaxation (10 atoms, 400 k-points, 6 steps): 11 s on 4 vCPUs (Intel Xeon).", "r²SCAN relaxation (60 atoms, 60 k-points, 4 steps): 4.3 min on 16 vCPUs (Intel Xeon).", "r²SCAN single point with band energies (10 atoms, 448 k-points, bands at 213 k-points): 4 s on 16 vCPUs (Intel Xeon).", "The learned potential PET-MAD, relaxations of the shaken end members, with the choice of their supercell (60 atoms): 17 s on 4 vCPUs (AMD EPYC).", "icet and the learned potential PET-MAD, search for a special quasirandom structure, and its relaxation to start DFT from (60 atoms): 22 s on 4 vCPUs (AMD EPYC).", "Together these used 2.9 vCPU-hours.", "Its runs, timed or not, include those on its pure end members."]}}